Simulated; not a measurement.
{"formula": "CsLiHgTe2", "space_group": "I-4m2", "property": "relaxed structure and formation energy", "method": {"name": "r²SCAN+rVV10", "program": "dft"}, "notes": ["A learned potential took the relaxation's first steps, and DFT finished it. No distortion of lower symmetry was looked for, except any that an order of spins or orbitals brings, so the crystal may be unstable against one.", "The values with spin–orbit coupling rest on a further run, with no atom moved. All the others leave it out.", "The hull is built from a list of measured and predicted phases of these elements, in the same method. Most of those were relaxed by a learned potential and then loosely by DFT, which in a few left the potential's cell as it was.", "Without spin–orbit coupling, a narrow gap in r²SCAN+rVV10 of a compound of Sb, Te, Hg or Tl can be too wide as well as too narrow.", "With spin–orbit coupling a gap in r²SCAN+rVV10 is usually too narrow, so it needn't be nearer the real one than the gap without."], "structure": {"cell": {"a": 4.621, "c": 15.528}, "sites": [["Cs", "2a", 0, 0, 0], ["Li", "2c", 0, 0.5, 0.25], ["Hg", "2d", 0, 0.5, 0.75], ["Te", "4e", 0, 0, 0.3593]], "relaxed_in": "r²SCAN+rVV10", "before_relaxation": {"source": "a guess, made by putting other elements into another crystal's structure, and relaxing or resizing it with learned potentials", "space_group": "I-4m2", "cell": {"a": 4.663, "c": 15.731}, "sites": [["Cs", "2a", 0, 0, 0], ["Li", "2c", 0, 0.5, 0.25], ["Hg", "2d", 0, 0.5, 0.75], ["Te", "4e", 0, 0, 0.3573]]}}, "values": {"formation_energy_eV_per_atom": -0.923, "energy_above_hull_meV_per_atom": 0, "cohesive_energy_eV_per_atom": 2.55, "band_gap_eV": 1.12, "gap_is_direct": true, "least_direct_gap_eV": 1.12, "density_g_per_cm3": 5.97, "volume_Å3_per_atom": 33.15, "magnetic_order": "none", "formation_energy_with_spin_orbit_eV_per_atom": -0.928, "band_gap_with_spin_orbit_eV": 0.9, "least_direct_gap_with_spin_orbit_eV": 0.9, "dimensions_of_bonding": 3, "is_polar": false, "nearest_neighbours_Å": {"Hg–Te": 2.87, "Li–Te": 2.87, "Cs–Te": 3.93}, "neighbours": {"Cs": "8 Te at 3.93 Å [CsTe₈ cube]", "Li": "4 Te at 2.87 Å and 4 Hg at 3.27 Å [LiTe₄ tetrahedron]", "Hg": "4 Te at 2.87 Å and 4 Li at 3.27 Å [HgTe₄ tetrahedron]", "Te": "2 Li at 2.87 Å, 2 Hg at 2.87 Å and 4 Cs at 3.93 Å"}, "lowest_mixture_of_other_formulas": [{"formula": "Cs2Hg3Te4", "space_group": "Ibam", "share_of_atoms": 0.45, "formation_energy_eV_per_atom": -0.629, "structure_is_by_analogy": true}, {"formula": "Li2Te", "space_group": "Fm-3m", "share_of_atoms": 0.3, "formation_energy_eV_per_atom": -1.178, "structure_is_from": "the Materials Project"}, {"formula": "Cs2HgTe2", "space_group": "Ibam", "share_of_atoms": 0.25, "formation_energy_eV_per_atom": -0.955, "structure_is_from": "our own calculations"}], "energy_above_that_mixture_meV_per_atom": -48}, "notes_on_the_results": {"notes": ["Through its 4 Te, Li shares edges with 4 Hg, and corners with 4 Li (Li–Te–Li 107°). Through its 4 Te, Hg shares edges with 4 Li, and corners with 4 Hg (Hg–Te–Hg 107°). That count leaves out Cs.", "The formation energy is relative to bcc Cs, bcc Li, solid Hg and trigonal Te.", "Learned potentials relaxed some other structures of this formula and put them higher, and DFT didn't calculate them, so one may still be lower. The nearest is in space group Cmme, and is estimated to lie about 40 meV per atom higher.", "The relaxed crystal is itself among the listed phases, one built by analogy with a form of CsLiCdTe₂.", "No moments survive from a start with parallel spins.", "The band gap is direct, at Γ."], "on_the_method": {"known_error": "On compounds with a large volume per atom in our tests, it missed measured formation enthalpies by 0.06 eV per atom and volumes by 1.7% on average. Its competing phases and elements may have used any of our builds. Put on one zero, their energies agreed within 0.13 meV per atom in nine of ten, but about one magnetic run in fifty ended in another state."}}, "run_times": {"relaxation_and_ground_state": ["The learned potential PET-MAD, first guess at the structure, which DFT may not use (5 atoms): 10 s on 4 vCPUs (AMD EPYC).", "r²SCAN+rVV10 single point, 3 runs (5 atoms): from 4 s (36 k-points) to 15 s (243 k-points) on 4 vCPUs (Intel Xeon), summing to 33 s.", "r²SCAN+rVV10 relaxation (5 atoms, 75 k-points, 6 steps): 12 s on 4 vCPUs (Intel Xeon).", "r²SCAN+rVV10 single point with band energies, 2 runs (5 atoms, 75 k-points): 9 s (bands at 3 k-points) and 17 s (bands at 54 k-points) on 4 vCPUs (Intel Xeon).", "r²SCAN+rVV10+SOC single point with band energies (5 atoms, 36 k-points, bands at 8 k-points): 9 s on 4 vCPUs (Intel Xeon).", "r²SCAN+rVV10+SOC single point with band energies (5 atoms, 36 k-points, with a search for the band edges over many further k-points): 8 s on 16 vCPUs (Intel Xeon).", "Together these used 8.1 vCPU-minutes."]}}